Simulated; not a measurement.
{"formula": "Rb2LiCmCl6", "space_group": "Fm-3m", "property": "refractive index and optical absorption", "method": {"name": "r²SCAN+rVV10 by independent particles, moved to HSE06's gap, without excitons, local fields, phonons or spin–orbit coupling", "program": "dft", "known_error": "We have no test on magnets, and in our tests on 54 other crystals with direct gaps over 1.2 eV, it missed the refractive index measured below the gap by 3% on average."}, "notes": ["In a magnet one shift for all transitions is crude, and those within an ion's own shell, which colour many such crystals, are missing. If p, d or f levels of Cm form a band edge, spin–orbit coupling mixes them, which can brighten a weak or forbidden transition, though not one that parity forbids. r²SCAN+rVV10 misplaces the f levels of Cm, so the transitions from or to them are unreliable.", "Spin–orbit coupling, which is left out, narrows the band gap by an estimated 0.49 eV, and may move the onsets by as much.", "The onsets share the error of HSE06's gap. We have no test on such magnets, and in our tests on four magnetic dioxides of actinides HSE06 missed the measured gap by 0.3 eV on average.", "The remaining notes are on the crystal's structure and ground state.", "Nearly all the compounds of Cm from which the hull is built are copies of like elements' compounds, so a missing competing phase is likelier than usual.", "The gap of a halide in r²SCAN+rVV10 is typically 25 to 35% too narrow, by our tests.", "With spin–orbit coupling a gap in r²SCAN+rVV10 is usually too narrow, so it needn't be nearer the real one than the gap without.", "r²SCAN+rVV10 can choose the wrong magnetic order, or give one to a crystal that really has none."], "caution": "The crystal's structure or ground state is in some doubt; see the notes after the results.", "structure": {"cell": {"a": 10.364}, "sites": [["Rb", "8c", 0.25, 0.25, 0.25], ["Li", "4a", 0, 0, 0], ["Cm", "4b", 0.5, 0.5, 0.5], ["Cl", "24e", 0.2423, 0, 0]], "relaxed_in": "r²SCAN+rVV10", "starting_structure": "a guess, made by putting other elements into another crystal's structure, with its cell estimated from like compounds, by learned potentials and a fit to DFT's volumes"}, "values": {"refractive_index_at_long_wavelengths": 1.68, "electronic_permittivity": 2.81, "refractive_index_at_589_nm": 1.7, "abbe_number": 49, "onset_of_direct_absorption_at_1_per_μm_eV": 6.33, "onset_above_band_gap_eV": 0.18, "onset_of_direct_absorption_at_10_per_μm_eV": 6.55, "direct_absorption_at_589_nm_per_μm": 0, "efficiency_of_an_ideal_solar_cell_0.5_μm_thick_by_direct_absorption_percent": 0.0}, "ground_state": {"method": "r²SCAN+rVV10", "program": "dft", "energy_above_hull_meV_per_atom": 33, "magnetic_order": "ferromagnetic", "kind_of_order_is_decided_in_this_method": false}, "notes_on_the_results": {"notes": ["Every transition is moved up by 1.66 eV, which makes the least direct gap 6.16 eV, as in HSE06. That is also its band gap, to within 0.02 eV.", "The transition across r²SCAN+rVV10's least direct gap, at Γ, is forbidden or nearly so: its Kane energy 2|p|²/m is under 0.01 eV. The first transition at that point whose mean Kane energy is 1 eV or more lies 0.59 eV higher.", "Up to 13 eV, the mean ε₂, smoothed by 0.1 eV, has 5 peaks, of which the lowest in energy and the most prominent are 2.2 at 7.1 eV, 2.0 at 7.6 eV, 3.2 at 8.9 eV and 4.2 at 11.4 eV.", "The remaining notes are on the crystal's structure and ground state.", "The magnetic order is undecided, since the lowest states are too close to rank with confidence. The spins lie 7.3 Å or more apart and hardly couple, so they would be paramagnetic at all but the lowest temperatures."]}, "run_times": {"this_property": ["HSE06 single point with band energies (10 atoms, 3×3×3 k-mesh, bands at 4 k-points, spin-polarised): 76 s on 16 vCPUs (Intel Xeon).", "r²SCAN+rVV10 single point with independent-particle optics, 2 runs (10 atoms, 6×6×6 k-mesh, spin-polarised): 1.8 min (1 k-point for the optics, 40 empty bands) and 8.5 min (62 empty bands, k·p interpolation between the k-points) on 4 vCPUs (Intel Xeon).", "Together these used 61 vCPU-minutes."]}}